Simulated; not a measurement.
{"formula": "NTe2O7", "space_group": "Pnma", "property": "orbital make-up of the electronic states", "method": {"name": "r²SCAN+rVV10, with Löwdin's projections of the states", "program": "our DFT code", "known_error": "In our tests on 61 crystals, our DFT code and VASP agreed within 0.05 eV on a centre and 1 point on a share nine times in ten, but another choice of orbitals often changes a share by 10 to 60% of itself, and typically moves a centre by 0.1 eV, or by 0.3 for an early metal's d and 0.7 for a metal's p."}, "notes": ["Our DFT code projects the states on free atoms' orbitals, made orthogonal by Löwdin's method, and our own script averages over energy, so counts and shares are approximate.", "A shell's centre is the mean energy of the middle 80% of its filled states, over all its element's atoms, and its marks are the means around their 10% and 90% points. Its count includes its share of the bonds, so a formally empty shell has one too.", "What a shell has below the lowest energy that is counted, as in the 2s bands of N, O and F, is left out, so its count can be short.", "Energies are from the Fermi level, and states are counted down to −12 eV, or −17 for Te 5s. A shell may have gaps between its marks, so its centre is a mean and needn't be a level. Weight in a distant band can pull a mark far out, and the centre too.", "Densities of states are of both spins, and are converged to about 5%, except beside narrow peaks and in dips. Those at the Fermi level are averaged over about 0.1 eV, so beside a steep edge they take in its tail.", "The rest of the states lies in shells that aren't named, such as most elements' outer s, or in no orbital, as between the atoms.", "These states are calculated without spin–orbit coupling, which would split Te 5p.", "The remaining notes are on the crystal's structure and ground state.", "Without a U, r²SCAN+rVV10 can turn an insulating oxide or halide with moments into a metal.", "r²SCAN+rVV10 can give a metal moments that are too large, or that the real one lacks, and can choose the wrong order."], "caution": "The crystal's structure or ground state is in some doubt; see the notes after the results.", "structure": {"cell": {"a": 15.176, "b": 8.7, "c": 4.366}, "sites": [["N", "4c", 0.0584, 0.25, 0.2206], ["Te", "8d", 0.1698, 0.5732, -0.0591], ["O", "4c", 0.1027, 0.25, -0.0234], ["O", "4c", 0.2572, 0.25, 0.3405], ["O", "4c", 0.4031, 0.25, 0.5935], ["O", "8d", 0.0373, 0.1256, 0.3353], ["O", "8d", 0.212, 0.5424, 0.346]], "relaxed_in": "r²SCAN+rVV10", "starting_structure": "a calculated one from the Materials Project"}, "values": {"filled_shells": {"N 2p": {"electrons_per_atom": 1.7, "centre_eV": -8.01, "lower_mark_eV": -8.2, "upper_mark_eV": -7.4}, "Te 5s": {"electrons_per_atom": 1.4, "centre_eV": -8.44, "lower_mark_eV": -11.6, "upper_mark_eV": -0.9}, "Te 5p": {"electrons_per_atom": 1.8, "centre_eV": -4.46, "lower_mark_eV": -6.9, "upper_mark_eV": -1.1}, "O 2p": {"electrons_per_atom": 4.7, "centre_eV": -3.08, "lower_mark_eV": -8.0, "upper_mark_eV": -0.9}}, "states_at_the_fermi_level_per_eV_per_atom": 0.21, "mean_states_per_eV_per_atom_in_ranges_from_the_fermi_level": {"−1.5 to 0 eV": 0.6, "−0.3 to 0 eV": 0.33, "0 to 0.3 eV": 0.3, "0 to 1.5 eV": 0.067}, "shares_at_the_fermi_level_percent": {"O 2p": 88, "Te 5s": 6, "Te 5p": 5, "the rest": 1}, "states_at_the_fermi_level_per_eV_per_atom_of_its_element": {"N 2p": 0.0, "Te 5s": 0.061, "Te 5p": 0.054, "O 2p": 0.26}}, "ground_state": {"method": "r²SCAN+rVV10", "program": "our DFT code", "energy_above_hull_meV_per_atom": 185, "magnetic_order": "ferromagnetic", "kind_of_order_is_decided_in_this_method": false}, "notes_on_the_results": {"notes": ["Within 1.5 eV of the Fermi level the density of states, per eV and atom and averaged over about 0.1 eV, is highest (1.19) at −1.05 eV. It stays above half of that from −2.48 to −0.88 eV, which reaches beyond those 1.5 eV. Within 1.5 eV of the Fermi level it is lowest (0.000) at the upper end of that range.", "The remaining notes are on the crystal's structure and ground state.", "The crystal's relaxation moved far from the starting structure.", "The magnetic order is undecided, since the lowest states are too close to rank with confidence."]}, "run_times": {"this_property": ["Our DFT code, r²SCAN+rVV10 single point with density of states (40 atoms, 96 k-points, 600-point k-mesh for the density of states, spin-polarised): 9.7 min on 16 vCPUs (Intel Xeon)."]}}